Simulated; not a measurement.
{"formula": "Fe2AsSe3", "space_group": "Pm", "property": "relaxed structure and formation energy", "method": {"name": "r²SCAN", "program": "dft", "known_error": "On magnetic metals in our tests, it missed measured formation enthalpies by 0.08 eV per atom and volumes by 2% on average. Its competing phases and elements may have used any of our builds. Put on one zero, their energies agreed within 0.13 meV per atom in nine of ten, but about one magnetic run in fifty ended in another state."}, "notes": ["A learned potential took the relaxation's first steps, and DFT finished it. No distortion of lower symmetry was looked for, except any that an order of spins or orbitals brings, so the crystal may be unstable against one.", "The hull is built from a list of measured and predicted phases of these elements, in the same method. Most of those were relaxed by a learned potential and then loosely by DFT, which in a few left the potential's cell as it was.", "In our tests the cohesive energies of 22 transition metals missed by 0.4 eV per atom on average, and a compound carries its elements' errors in proportion.", "The states at the Fermi level are averaged over about 0.1 eV.", "A label such as Fe1 counts that element's sites, in the structure's order.", "Our list of phases has no other structure of this formula, so none was compared.", "Without a U, r²SCAN can turn an insulating sulfide or selenide with moments into a metal, as r²SCAN did GaV₄S₈ in our tests, though most such metals had no gap in HSE06 either.", "r²SCAN can give a metal moments that are too large, or that the real one lacks, and can choose the wrong order."], "structure": {"cell": {"a": 4.858, "b": 3.498, "c": 5.814, "beta": 90.81}, "sites": [["Fe", "1a", 0, 0, 0], ["Fe", "1b", 0.5007, 0.5, 0.4993], ["As", "1a", 0.7958, 0, 0.3611], ["Se", "1a", 0.1937, 0, 0.6286], ["Se", "1b", 0.2874, 0.5, 0.1302], ["Se", "1b", 0.7105, 0.5, 0.8691]], "relaxed_in": "r²SCAN", "before_relaxation": {"source": "a calculated one from the Open Quantum Materials Database", "space_group": "Pm", "cell": {"a": 4.905, "b": 3.461, "c": 5.81, "beta": 90.95}, "sites": [["Fe", "1a", 0, 0, 0], ["Fe", "1b", 0.4981, 0.5, 0.5014], ["As", "1a", 0.7914, 0, 0.3596], ["Se", "1a", 0.1953, 0, 0.6322], ["Se", "1b", 0.285, 0.5, 0.1368], ["Se", "1b", 0.711, 0.5, 0.8655]]}}, "values": {"formation_energy_eV_per_atom": -0.257, "energy_above_hull_meV_per_atom": 85, "cohesive_energy_eV_per_atom": 3.55, "band_gap_eV": 0.0, "states_at_fermi_level_per_eV_per_atom": 0.06, "unenhanced_sommerfeld_coefficient_mJ_per_K2_per_mol_of_atoms": 0.15, "density_g_per_cm3": 7.12, "volume_Å3_per_atom": 16.47, "magnetic_order": "antiferromagnetic", "kind_of_order_is_decided_in_this_method": true, "net_moment_μB_per_formula_unit": 0.0, "dimensions_of_bonding": 3, "is_polar": true, "nearest_neighbours_Å": {"Fe–As": 2.33, "Fe–Se": 2.36}, "neighbours": {"Fe1": "1 As at 2.33 Å and 5 Se (4 at 2.36 and 1 at 2.37 Å) [FeAsSe₅ octahedron, angles 84 to 96°]", "Fe2": "4 Se (2 at 2.37 and 2 at 2.43 Å) and 2 As at 2.41 Å [FeSe₄As₂ octahedron, angles 87 to 93°]", "As": "3 Fe (1 at 2.33 and 2 at 2.41 Å) and 1 Se at 2.46 Å", "Se1": "3 Fe (1 at 2.37 and 2 at 2.43 Å) and 1 As at 2.46 Å", "Se2": "3 Fe (2 at 2.36 and 1 at 2.37 Å) and 1 Se at 2.57 Å", "Se3": "3 Fe (2 at 2.36 and 1 at 2.37 Å) and 1 Se at 2.57 Å"}, "shortest_distances_of_other_pairs_Å": {"Fe–Fe": 3.5}, "lowest_mixture_of_other_formulas": [{"formula": "Fe4Se5", "space_group": "P4/n", "share_of_atoms": 0.75, "formation_energy_eV_per_atom": -0.429, "structure_is_from": "our own calculations"}, {"formula": "As4Se4", "space_group": "P2_1/c", "share_of_atoms": 0.167, "formation_energy_eV_per_atom": -0.12, "structure_is_from": "the Materials Project"}, {"formula": "As", "share_of_atoms": 0.083}], "energy_above_that_mixture_meV_per_atom": 85}, "notes_on_the_results": {"notes": ["Through its 5 Se, Fe1 shares edges with 2 Fe, and corners with 6 Fe (Fe–Se–Fe 122 to 123°). Through its 4 Se, Fe2 shares corners with 8 Fe (Fe–Se–Fe 92 to 123°). That count leaves out As.", "The formation energy is relative to ferromagnetic bcc Fe, black As (not its usual form) and trigonal Se.", "It has no gap, as the valence and conduction bands overlap, by at least 0.23 eV."]}, "run_times": {"relaxation_and_ground_state": ["The learned potential PET-OMat, first guess at the structure, which DFT may not use (6 atoms): 16 s on 4 vCPUs (AMD EPYC).", "r²SCAN single point, 12 runs (6 atoms): from 12 s (320 k-points, light settings) to 35 s (280 k-points, spin-polarised, light settings) on 4 vCPUs (AMD EPYC), summing to 4.9 min.", "r²SCAN single point, 17 runs (spin-polarised): from 12 s (12 atoms, 160 k-points, light settings) to 49 s (24 atoms, 126 k-points, light settings) on 16 vCPUs (AMD EPYC), summing to 5.3 min.", "r²SCAN relaxation, 2 runs (6 atoms, spin-polarised): 25 s (400 k-points, 6 steps) and 52 s (300 k-points, 14 steps) on 16 vCPUs (AMD EPYC).", "r²SCAN single point with band energies, 3 runs (12 atoms, 420 k-points, spin-polarised): from 33 s (bands at 35 k-points) to 64 s (bands at 310 k-points) on 16 vCPUs (AMD EPYC), summing to 2.2 min.", "Together these used 2.7 vCPU-hours."]}}